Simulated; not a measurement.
{"formula": "Sr6In5", "space_group": "Immm", "property": "magnetic moments under pressure", "method": {"name": "r²SCAN, from cells of slightly less and more volume with the shape and atoms relaxed, at 0 K", "program": "dft", "known_error": "In our tests of r²SCAN on three strongly magnetic metals, the net moment's fall with pressure was within 12% of the measured one in two of them, but three times too small in YFe₂, and in 29 crystals whose d ln m/d ln V was 1 or more, another meta-GGA found no magnetic order in half, and typically differed by a factor of two in the rest."}, "caution": "Some of these results are doubtful; see the notes after them.", "structure": {"cell": {"a": 5.706, "b": 8.185, "c": 17.133}, "sites": [["Sr", "4g", 0, 0.2493, 0], ["Sr", "8l", 0, 0.2489, 0.3367], ["In", "2b", 0, 0.5, 0.5], ["In", "4i", 0, 0, 0.1712], ["In", "4j", 0.5, 0, 0.3283]], "relaxed_in": "r²SCAN", "starting_structure": "a calculated one from the Alexandria database"}, "values": {"log_moment_slope_with_log_volume": 3.0, "hydrostatic_bulk_modulus_GPa": 24.9}, "ground_state": {"method": "r²SCAN", "program": "dft", "energy_above_hull_meV_per_atom": 39, "magnetic_order": "ferrimagnetic"}, "notes_on_the_results": {"notes": ["With 2% less and more volume (steps of 0.02 in ln V), and the shape and atoms relaxed, in the same magnetic order, the pressure changes by +0.52 and −0.48 GPa, which is a bulk modulus of 24.9 GPa. Each 1% of volume changes a by 0.35%, b by 0.31% and c by 0.35%.", "The integral of the spin density's size, which is 0.24 μB per atom, changes by −6.54% when squeezed and by +5.47% when stretched, so d ln m/d ln V is 3.00. The net moment changes by −0.042 and +0.028 μB per formula unit.", "Its elastic constants didn't settle whether the structure is mechanically stable, and these results are for it with its symmetry kept.", "The remaining notes are on the crystal's structure and ground state.", "DFT often gives a metal weak moments that the real one lacks, so this one's may not be real."]}, "run_times": {"this_property": ["r²SCAN relaxation in a fixed cell, 8 runs (11 atoms, 240 k-points, spin-polarised): from 28 s (1 step) to 51 s (3 steps) on 16 vCPUs (AMD EPYC), summing to 5.7 min."]}}